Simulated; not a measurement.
{"formula": "Ba2NiPt4Sb3", "space_group": "P-4m2", "property": "magnetic ground state among collinear orders", "method": {"name": "r²SCAN", "program": "dft", "known_error": "On metals of V to Ni other than oxides and halides in our tests, it told rightly whether a magnet has a net moment or is an antiferromagnet in 82 of 96, made strong magnets' net moments 14% too large on average, and gave moments to 13 of 22 that have no magnetic order. Its competing phases and elements may have used any of our builds. Put on one zero, their energies agreed within 0.13 meV per atom in nine of ten, but about one magnetic run in fifty ended in another state."}, "notes": ["The moments are spins alone, and a site's is that within a sphere whose radius is about 0.4 of its atom's shortest bond.", "A label such as Pt3 counts that element's sites, in the structure's order.", "The values with spin–orbit coupling rest on a further run, with no atom moved and the spins started along c. All the others leave it out.", "Plain r²SCAN's moments in the antiferromagnetic metals that we tested were about right where the measured ones are large, but 1 to 2 μB too high where those are about 2 μB or less. Plain r²SCAN also gives moments, small or large, to many metals that have no magnetic order."], "caution": "Some of these results are doubtful; see the notes after them.", "values": {"magnetic_order": "antiferromagnetic", "kind_of_order_is_decided_in_this_method": true, "net_moment_μB_per_formula_unit": 0.0, "site_moments_μB": {"Ni": [1.01, -1.01], "Pt3": [0.08, -0.08, 0.0]}, "with_spin_orbit": {"sizes_of_spin_moments_μB": {"Ni": 1.0}}, "without_it_on_the_same_k_points": {"sizes_of_spin_moments_μB": {"Ni": 1.01}}, "list_of_orders_from_another_structure_or_filling": [{"order": "the ground state's order (spins opposed in half of the Ni–Ni pairs at 4.69 Å and all at 10.50 Å)", "energy_meV_per_magnetic_atom": -20}, {"order": "spins opposed in none of the Ni–Ni pairs at 4.69 Å and all at 10.50 Å", "energy_meV_per_magnetic_atom": -7.5}, {"order": "spins opposed in half of the Ni–Ni pairs at 4.69 Å and half at 10.50 Å", "energy_meV_per_magnetic_atom": -4.8}, {"order": "spins opposed in half of the Ni–Ni pairs at 4.69 Å and none at 10.50 Å", "energy_meV_per_magnetic_atom": -4.0}, {"order": "parallel spins", "energy_meV_per_magnetic_atom": 0}, {"order": "spins opposed in all of the Ni–Ni pairs at 4.69 Å and none at 10.50 Å", "energy_meV_per_magnetic_atom": 16.5}]}, "structure": {"cell": {"a": 4.7, "c": 10.459}, "sites": [["Ba", "2g", 0, 0.5, 0.2445], ["Ni", "1a", 0, 0, 0], ["Pt", "1c", 0.5, 0.5, 0.5], ["Pt", "1d", 0, 0, 0.5], ["Pt", "2g", 0, 0.5, 0.8863], ["Sb", "1b", 0.5, 0.5, 0], ["Sb", "2g", 0, 0.5, 0.6274]], "relaxed_in": "r²SCAN", "starting_structure": "a calculated one from the Alexandria database"}, "ground_state": {"method": "r²SCAN", "program": "dft", "energy_above_hull_meV_per_atom": 60}, "notes_on_the_results": {"notes": ["By their coarse meshes of k-points, the list's energies can be several meV off.", "The runs in the list of orders had another structure, spin state or filling of the orbitals than the ground state, so their energies don't measure the coupling of its spins.", "Spins are opposed in half of the Ni–Ni pairs at 4.70 Å and in all at 6.65 Å. The spins form alternating (101) layers, 4.3 Å apart.", "This is the lowest state found from eight collinear starts. The list's distances and energies, per Ni, are from rougher runs with fewer k-points, on the structure to which parallel spins first relaxed. With the two compared states relaxed and with the full k-points, this state lies 5.3 meV per Ni below parallel spins. The list leaves out further states, from +41 up.", "Parallel spins gain 22 meV per Ni by a distortion that changes the crystal's symmetry, to which an opposed order led, and the comparison allows for that.", "In its magnetic order, a distortion shifts atoms by up to 0.04 Å, which is averaged out in the structure that is given."]}}